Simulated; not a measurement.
{"series": "Co on In's site in ordered InGaZnO4, at each charge, as a scatterer of heat", "what_changes": "the charge", "about": "These values are gathered from the members' own records, and the series may have further members that aren't given here. A pair of members is compared in the methods that have both. The methods disagree on it if two put it in opposite orders, each by more than any stated margin, and it's otherwise too close to tell if one is within that margin. Signs are counted likewise. A percentage is null where the mean size is within the margin. Agreement between methods doesn't show that they're right.", "quantities": [{"quantity": "the thermal resistivity that 1e20 defects per cm³ add at 300 K, in m K/kW", "methods_and_checks": ["Each value is from VASP's force constants in that method, our T-matrix for one defect, and phono3py's Boltzmann equation, with our own sum over the three lowest branches. HSE06 and PBEsol take part of their force constants from r²SCAN, so the three aren't independent. Scattering by free carriers is left out, and for dopants that give them the measured added resistivity is typically four times r²SCAN's. For other impurities r²SCAN's is typically off by a factor of 1.6, either way. Both missed our pass mark of 1.5. Defects nearly always lower the conductivity, so the tally of signs says little here."], "members": [{"member": "a charge of +1", "r²SCAN": 4.82, "HSE06": 4.83, "PBEsol": 5.9}, {"member": "a charge of 0", "r²SCAN": 2.93, "HSE06": 2.72, "PBEsol": 3.34}], "agreement": {"all methods": {"on_each_member's_sign": {"agree": 2, "disagree": 0}, "on_each_pair's_order": {"agree": 1, "disagree": 0}}, "HSE06 against r²SCAN": {"on_each_member's_sign": {"agree": 2, "disagree": 0}, "on_each_pair's_order": {"agree": 1, "disagree": 0}, "mean_difference": -0.1, "mean_absolute_difference_as_percent_of_the_mean_size": 2.8, "mean_absolute_difference_in_changes_between_members_as_percent_of_their_mean_size": 11.6}, "PBEsol against r²SCAN": {"on_each_member's_sign": {"agree": 2, "disagree": 0}, "on_each_pair's_order": {"agree": 1, "disagree": 0}, "mean_difference": 0.745, "mean_absolute_difference_as_percent_of_the_mean_size": 19.2, "mean_absolute_difference_in_changes_between_members_as_percent_of_their_mean_size": 35.4}}}, {"quantity": "the fall in the conductivity, as a mean over directions, at 300 K with 1e20 defects per cm³, in per cent", "methods_and_checks": ["Each value is from VASP's force constants in that method, our T-matrix for one defect, and phono3py's Boltzmann equation, with our own sum over the three lowest branches. HSE06 and PBEsol take part of their force constants from r²SCAN, so the three aren't independent. Scattering by free carriers is left out, and for dopants that give them the measured added resistivity is typically four times r²SCAN's. For other impurities r²SCAN's is typically off by a factor of 1.6, either way. Both missed our pass mark of 1.5. Defects nearly always lower the conductivity, so the tally of signs says little here."], "members": [{"member": "a charge of +1", "r²SCAN": 10.6, "HSE06": 11.0, "PBEsol": 12.1}, {"member": "a charge of 0", "r²SCAN": 6.7, "HSE06": 6.5, "PBEsol": 7.2}], "agreement": {"margin": 1.0, "all methods": {"on_each_member's_sign": {"agree": 2, "disagree": 0}, "on_each_pair's_order": {"agree": 1, "disagree": 0}}, "HSE06 against r²SCAN": {"on_each_member's_sign": {"agree": 2, "disagree": 0}, "on_each_pair's_order": {"agree": 1, "disagree": 0}, "mean_difference": 0.1, "mean_absolute_difference_as_percent_of_the_mean_size": 3.5, "mean_absolute_difference_in_changes_between_members_as_percent_of_their_mean_size": 15.4}, "PBEsol against r²SCAN": {"on_each_member's_sign": {"agree": 2, "disagree": 0}, "on_each_pair's_order": {"agree": 1, "disagree": 0}, "mean_difference": 1.0, "mean_absolute_difference_as_percent_of_the_mean_size": 11.6, "mean_absolute_difference_in_changes_between_members_as_percent_of_their_mean_size": 25.6}}}, {"quantity": "the guest's mean stiffness against being moved alone, as a change in per cent from that of the atom that it replaces", "methods_and_checks": ["Each value is from VASP's force constants in that method, our T-matrix for one defect, and phono3py's Boltzmann equation, with our own sum over the three lowest branches. HSE06 and PBEsol take part of their force constants from r²SCAN, so the three aren't independent. Scattering by free carriers is left out, and for dopants that give them the measured added resistivity is typically four times r²SCAN's. For other impurities r²SCAN's is typically off by a factor of 1.6, either way. Both missed our pass mark of 1.5."], "members": [{"member": "a charge of +1", "r²SCAN": 43.0, "HSE06": 52.0, "PBEsol": 50.0}, {"member": "a charge of 0", "r²SCAN": 35.0, "HSE06": 37.0, "PBEsol": 47.0}], "agreement": {"margin": 2.0, "all methods": {"on_each_member's_sign": {"agree": 2, "disagree": 0}, "on_each_pair's_order": {"agree": 1, "disagree": 0}}, "HSE06 against r²SCAN": {"on_each_member's_sign": {"agree": 2, "disagree": 0}, "on_each_pair's_order": {"agree": 1, "disagree": 0}, "mean_difference": 5.5, "mean_absolute_difference_as_percent_of_the_mean_size": 14.1, "mean_absolute_difference_in_changes_between_members_as_percent_of_their_mean_size": 87.5}, "PBEsol against r²SCAN": {"on_each_member's_sign": {"agree": 2, "disagree": 0}, "on_each_pair's_order": {"agree": 1, "disagree": 0}, "mean_difference": 9.5, "mean_absolute_difference_as_percent_of_the_mean_size": 24.4, "mean_absolute_difference_in_changes_between_members_as_percent_of_their_mean_size": 62.5}}}]}